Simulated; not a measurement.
{"formula": "LaCoNi2", "space_group": "R3m", "property": "Bader charges", "method": {"name": "r²SCAN, with Bader's analysis of the density", "program": "our DFT code", "known_error": "In our tests on over 100 crystals, our DFT code's and VASP's mean charges of an element differed by 0.01 e in the median, and by about 0.3 e at most, in perchlorates, where our DFT code's match a calculation with all the electrons."}, "notes": ["Sites are numbered by element in the order of the structure's list, and are given only where an element's atoms differ by 0.05 e or more.", "A Bader charge is not an oxidation state: in a salt it's usually smaller, and in an alloy it also counts how the atoms share the space.", "Our own script averages the atoms' charges, and gives any maximum of the density on a bond between two like atoms of a non-metal or metalloid to those atoms.", "Electrons between the atoms, as in an electride, count as an atom's unless the density has a maximum there.", "The remaining notes are on the crystal's structure and ground state.", "r²SCAN puts the magnetic metals Cr, Fe and Co too low in energy beside many of their compounds, so one that has been made can seem unstable, most of all where that element is among its competing phases.", "r²SCAN can give a metal moments that are too large, or that the real one lacks, and can choose the wrong order."], "caution": "The crystal's structure or ground state is in some doubt; see the notes after the results.", "values": {"mean_charges_e": {"La": 1.4, "Co": -0.33, "Ni": -0.54}, "charges_of_unlike_sites_e": {"Ni1": -0.51, "Ni2": -0.57}, "mean_basin_volumes_Å3": {"La": 23.2, "Co": 15.1, "Ni": 16.0}}, "structure": {"cell": {"a": 4.084, "c": 14.601}, "sites": [["La", "3a", 0, 0, 0], ["Co", "3a", 0, 0, 0.1842], ["Ni", "3a", 0, 0, 0.5055], ["Ni", "3a", 0, 0, 0.8112]], "relaxed_in": "r²SCAN", "starting_structure": "a calculated one from the Alexandria database"}, "ground_state": {"method": "r²SCAN", "program": "our DFT code", "energy_above_hull_meV_per_atom": 96, "magnetic_order": "ferromagnetic", "kind_of_order_is_decided_in_this_method": false}, "notes_on_the_results": {"notes": ["The remaining notes are on the crystal's structure and ground state.", "The magnetic order is undecided, since the lowest states are too close to rank with confidence."]}, "run_times": {"this_property": ["Our DFT code, r²SCAN single point with Bader charges (4 atoms, 4,000 k-points, spin-polarised): 41 s on 16 vCPUs (AMD EPYC)."]}}